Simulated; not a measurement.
{"formula": "LiBa2ReN4", "space_group": "P2_1/m", "property": "point defect", "of": {"defect": "interstitial Re"}, "method": {"name": "HSE06 supercell at one k-point, with the atoms held where r²SCAN left them after a search in PBEsol, and corrected for its size", "program": "VASP 6.6.1, with our DFT code for the band gap and the permittivities, and pydefect 0.10.1 for the correction"}, "notes": ["Charges from +5 to −1 were calculated, in a supercell of 64 atoms whose images lie 10.1 Å apart. There, at one mean-value k-point, away from Γ, VASP relaxed 26 defect structures with PBEsol, and then, with r²SCAN, the best at each charge that the defect held. A relaxation stops, often at its first step in the second functional, once it is predicted to gain under 4 meV more in the first or 8 meV in the second, and that gain is counted. One that runs out of steps may have up to 50 meV left. The size correction (after Kumagai and Oba) uses a static permittivity of 12.5 to 14.1 by axis.", "VASP then ran HSE06 on six of the defect's structures and on the perfect cell, with the atoms held. Those are the states that were stable in r²SCAN or might become so, with any other spin that lay lowest in PBEsol but that neither of the two could hold, and the hybrid hasn't tested any other charge. The valence-band top is the perfect cell's highest level, moved by r²SCAN's step from its k-point to the true top, and the gap of 2.8 eV is HSE06's by our DFT code. These values leave out spin–orbit coupling, which hardly changes the ground state's gap.", "Where Re has a partly filled d or f shell, its levels are less sure, since its structures and spins come from semilocal functionals, and a hybrid too can misplace such a shell.", "Each charge's spin was chosen at a k-point that splits degenerate levels, and in PBEsol unless another came close there, so a higher one may be the true one. Only its likeliest places were calculated, so a lower one may have been missed. Only the nearest neighbours are listed, so longer bonds may be left out.", "The remaining notes are on the crystal's structure and ground state.", "The gap in r²SCAN is typically 20 to 30% too narrow, by our tests."], "caution": "Some of these results are doubtful; see the notes after them.", "structure": {"cell": {"a": 6.54, "b": 6.002, "c": 7.485, "beta": 109.71}, "sites": [["Li", "2e", 0.15, 0.25, 0.3644], ["Ba", "2e", 0.6912, 0.25, 0.4217], ["Ba", "2e", 0.7647, 0.25, 0.946], ["Re", "2e", 0.2073, 0.25, 0.7861], ["N", "2e", 0.3727, 0.25, 0.0337], ["N", "2e", 0.3793, 0.25, 0.6343], ["N", "4f", 0.032, 0.0077, 0.7347]], "relaxed_in": "r²SCAN", "starting_structure": "a calculated one from the Materials Project"}, "values": {"host_band_gap_eV": 2.82, "stable_charges": [4, 3, 2, 1, 0], "transition_levels": [{"charges": "+4/+3", "above_valence_band_eV": 0.49, "below_conduction_band_eV": 2.34}, {"charges": "+3/+2", "above_valence_band_eV": 0.76, "below_conduction_band_eV": 2.06}, {"charges": "+2/+1", "above_valence_band_eV": 1.66, "below_conduction_band_eV": 1.16}, {"charges": "+1/0", "above_valence_band_eV": 1.89, "below_conduction_band_eV": 0.93}]}, "ground_state": {"method": "r²SCAN", "program": "our DFT code", "energy_above_hull_meV_per_atom": 0, "magnetic_order": "none"}, "notes_on_the_results": {"notes": ["As the Fermi level rises through the gap, the defect's charge goes from +4 to +3, then +2, then +1, then 0. (+4/+3) lies 0.49 eV above the valence-band top and 2.34 eV below the conduction-band bottom. (+3/+2) lies 0.76 eV above the valence-band top and 2.06 eV below the conduction-band bottom. (+2/+1) lies 1.66 eV above the valence-band top and 1.16 eV below the conduction-band bottom. (+1/0) lies 1.89 eV above the valence-band top and 0.93 eV below the conduction-band bottom. No negative state was found to be stable in the gap.", "Counting from the valence-band top, the study from r²SCAN's energies, in the same gap, has (+4/+3) at 0.51 eV; (+3/+2) at 0.66 eV; (+2/+1) at 1.65 eV; (+1/0) at 1.96 eV.", "At a charge of +3, with two unpaired electrons and 79% of the atoms' spin on one Re, it has 3 N at 1.88 to 1.96 Å, and one Ba atom has moved 0.9 Å away from it. At a charge of +2, with one unpaired electron and 63% of the atoms' spin on one Re, it has 3 N at 1.89 to 1.98 Å, and one Li atom has moved 1.4 Å away from it. At a charge of +4, with one unpaired electron and 77% of the atoms' spin on one Re, it has 3 N at 1.83 to 1.95 Å, and one Ba atom has moved 0.9 Å away from it. At a charge of +1, with two unpaired electrons and 69% of the atoms' spin on one Re, it has 3 N at 1.93 to 2.05 Å, and one Li atom has moved 1.3 Å away from it. At a charge of 0, with one unpaired electron and 67% of the atoms' spin on two Re, it has 4 N at 1.91 to 2.17 Å, and one Li atom has moved 1.8 Å away from it.", "At a charge of +5, HSE06 leaves a force of 0.9 eV/Å, net of any in the perfect cell, on an atom of a localised state that misses being stable by 0.30 eV, so that state might gain up to some tenths of an eV by relaxing.", "In r²SCAN another spin lay about as low at a charge of +1. The hybrid may not have been run with that spin, so such a charge may be more stable than it seems here.", "The charge +1 is stable by only 0.11 eV, which is within this method's error, so it may not be stable at all. HSE06 often makes so wide a gap too narrow, by a few tenths of an eV or, in the widest, by over 2 eV, so levels may lie further from one edge or both than is given, and one just inside the true gap may be missed."], "on_the_method": {"known_error": "This sort of defect wasn't checked systematically, but donors' levels deeper than 0.1 eV were 0.3 eV from measured ones on average, and anion vacancies' 0.5 eV."}}, "run_times": {"this_property": ["Our DFT code, r²SCAN single point (16 atoms, 36 k-points): 10 s on 4 vCPUs (AMD EPYC).", "Our DFT code, HSE06 single point with band energies (16 atoms, 36 k-points, bands at 2 k-points): 1.7 min on 16 vCPUs (AMD EPYC).", "Our DFT code, r²SCAN single point with band energies (16 atoms, 80 k-points, bands at 4 k-points): 13 s on 4 vCPUs (AMD EPYC).", "Our DFT code, r²SCAN DFPT Γ-point phonons, permittivity and Born charges with their ground state (16 atoms, 60 k-points, further k-points of its own for the field's response): 42 s on 16 vCPUs (AMD EPYC).", "pydefect, finite-size charge corrections, 35 runs: 2 to 3 s each on 4 vCPUs, summing to 78 s.", "Its runs, timed or not, include those on the perfect crystal, and the semilocal search for the defect's structures."]}}